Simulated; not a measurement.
{"formula": "KLiRhF5", "space_group": "C2/c", "property": "relaxed structure and formation energy", "method": {"name": "r²SCAN", "program": "dft", "known_error": "On oxides and halides in our tests, it missed measured formation enthalpies by 0.07 eV per atom and volumes by 1% on average. Its competing phases and elements may have used any of our builds. Put on one zero, their energies agreed within 0.13 meV per atom in nine of ten, but about one magnetic run in fifty ended in another state."}, "notes": ["A learned potential took the relaxation's first steps, and DFT finished it. No distortion of lower symmetry was looked for, except any that an order of spins or orbitals brings, so the crystal may be unstable against one.", "The hull is built from a list of measured and predicted phases of these elements, in the same method. Most of those were relaxed by a learned potential and then loosely by DFT, which in a few left the potential's cell as it was.", "In our tests the cohesive energies of 22 transition metals missed by 0.4 eV per atom on average, and a compound carries its elements' errors in proportion.", "A label such as F1 counts that element's sites, in the structure's order.", "The formation energy is relative to bcc K, bcc Li, fcc Rh and F₂ molecules.", "Our list of phases has no other structure of this formula, so none was compared.", "In our tests on compounds of Rh, Ir, Pd, Pt or Au with oxygen or a halogen, the gap in r²SCAN was typically 30 to 50% narrower than HSE06's, which may itself be too wide."], "values": {"formation_energy_eV_per_atom": -2.509, "energy_above_hull_meV_per_atom": 22, "cohesive_energy_eV_per_atom": 4.04, "band_gap_eV": 1.68, "gap_is_direct": false, "least_direct_gap_eV": 1.7, "density_g_per_cm3": 3.62, "volume_Å3_per_atom": 13.98, "magnetic_order": "none", "dimensions_of_bonding": 3, "is_polar": false, "nearest_neighbours_Å": {"Li–F": 1.85, "Rh–F": 1.98, "K–F": 2.58}, "neighbours": {"K": "9 F (7 at 2.58 to 2.83 and 2 at 3.32 Å) and 1 Li at 3.34 Å [2 more F at 3.82 Å]", "Li": "4 F (2 at 1.85 and 2 at 1.91 Å) [LiF₄ tetrahedron, angles 103 to 116°]", "Rh": "6 F (4 at 1.98 and 2 at 1.99 Å) [RhF₆ octahedron, angles 84 to 96°]", "F1": "2 Rh at 1.98 Å (137° apart) and 1 K at 2.58 Å", "F2": "1 Li at 1.85 Å, 1 Rh at 1.98 Å and 2 K at 2.59 and 2.83 Å", "F3": "1 Li at 1.91 Å, 1 Rh at 1.99 Å and 2 K at 2.62 and 3.32 Å"}, "shortest_distances_of_other_pairs_Å": {"Li–Rh": 3.48, "K–Rh": 3.54, "Rh–Rh": 3.69}, "lowest_mixture_of_other_formulas": [{"formula": "K2LiRhF6", "space_group": "Fm-3m", "share_of_atoms": 0.625, "formation_energy_eV_per_atom": -2.682, "structure_is_from": "the Materials Project"}, {"formula": "LiRhF4", "space_group": "I4_1/a", "share_of_atoms": 0.375, "formation_energy_eV_per_atom": -2.281, "structure_is_by_analogy": true}], "energy_above_that_mixture_meV_per_atom": 22}, "structure": {"cell": {"a": 6.834, "b": 9.589, "c": 7.373, "beta": 112.22}, "sites": [["K", "4e", 0, 0.3444, 0.25], ["Li", "4e", 0, 0.6923, 0.25], ["Rh", "4a", 0, 0, 0], ["F", "4e", 0, 0.0752, 0.25], ["F", "8f", 0.094, 0.1905, 0.6006], ["F", "8f", 0.205, 0.431, 0.923]], "relaxed_in": "r²SCAN", "before_relaxation": {"source": "a calculated one from the Alexandria database", "space_group": "C2/c", "cell": {"a": 6.975, "b": 9.78, "c": 7.513, "beta": 112.51}, "sites": [["K", "4e", 0, 0.343, 0.25], ["Li", "4e", 0, 0.6928, 0.25], ["Rh", "4a", 0, 0, 0], ["F", "4e", 0, 0.073, 0.25], ["F", "8f", 0.0937, 0.1904, 0.5992], ["F", "8f", 0.2048, 0.4327, 0.92]]}}, "notes_on_the_results": {"notes": ["Through its 4 F, Li shares corners with 4 Rh. Through its 6 F, Rh shares corners with 4 Li and 2 Rh (Rh–F–Rh 137°). That count leaves out K.", "No moments survive from a start with parallel spins.", "The band gap is indirect, from the zone-boundary point k = (0.5, 0.5, 0) to the zone-boundary point k = (0, 1, 0). The least direct gap lies at the zone-boundary point k = (0, 1, 0). Here k is in the reciprocal axes of the conventional cell."]}, "run_times": {"relaxation_and_ground_state": ["The learned potential PET-MAD, first guess at the structure, which DFT may not use (16 atoms): 12 s on 4 vCPUs (AMD EPYC).", "r²SCAN single point (16 atoms, 45 k-points, spin-polarised): 14 s on 4 vCPUs (Intel Xeon).", "r²SCAN single point (16 atoms, 180 k-points): 9 s on 16 vCPUs (AMD EPYC).", "r²SCAN relaxation (16 atoms, 45 k-points, 6 steps): 11 s on 16 vCPUs (Intel Xeon).", "r²SCAN single point with band energies (16 atoms, 45 k-points, bands at 106 k-points): 6 s on 16 vCPUs (AMD EPYC).", "r²SCAN single point with band energies, 2 runs (16 atoms, 45 k-points): 9 s (bands at 10 k-points) and 11 s (bands at 24 k-points) on 4 vCPUs (Intel Xeon).", "Together these used 10 vCPU-minutes."]}}